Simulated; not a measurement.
{"formula": "ZrTi", "space_group": "Amm2", "property": "magnetic ground state among collinear orders", "method": {"name": "r²SCAN", "program": "dft", "known_error": "On metals with no moment on V to Ni or in an f shell in our tests, it told rightly whether a magnet has a net moment or is an antiferromagnet in 4 of 7, gave moments to 7 of 18 that have no magnetic order, and made weak magnets' moments several times too large. Its competing phases and elements may have used any of our builds. Put on one zero, their energies agreed within 0.13 meV per atom in nine of ten, but about one magnetic run in fifty ended in another state."}, "structure": {"cell": {"a": 4.81, "b": 15.959, "c": 5.312}, "sites": [["Zr", "2a", 0, 0, 0], ["Zr", "4d", 0, 0.1936, 0.0351], ["Zr", "4e", 0.5, 0.1883, 0.6546], ["Ti", "2b", 0.5, 0, 0.6532], ["Ti", "4d", 0, 0.0911, 0.5006], ["Ti", "4e", 0.5, 0.0937, 0.1825]], "relaxed_in": "r²SCAN", "starting_structure": "a calculated one from the Open Quantum Materials Database"}, "values": {"magnetic_order": "none", "kind_of_order_is_decided_in_this_method": true, "net_moment_μB_per_formula_unit": 0.0}, "ground_state": {"method": "r²SCAN", "program": "dft", "energy_above_hull_meV_per_atom": 45}, "notes_on_the_results": {"notes": ["No lower state came from starting with parallel or opposed spins."]}}